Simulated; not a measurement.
{"formula": "EuSnP", "space_group": "P4/nmm", "property": "orbital make-up of the electronic states", "method": {"name": "r²SCAN+rVV10, with Löwdin's projections of the states", "program": "our DFT code", "known_error": "In our tests on 61 crystals, our DFT code and VASP agreed within 0.05 eV on a centre and 1 point on a share nine times in ten, but another choice of orbitals often changes a share by 10 to 60% of itself, and typically moves a centre by 0.1 eV, or by 0.3 for an early metal's d and 0.7 for a metal's p."}, "notes": ["Our DFT code projects the states on free atoms' orbitals, made orthogonal by Löwdin's method, and our own script averages over energy, so counts and shares are approximate.", "A shell's centre is the mean energy of the middle 80% of its filled states, over all its element's atoms, and its marks are the means around their 10% and 90% points. Its count includes its share of the bonds, so a formally empty shell has one too.", "Energies are from the Fermi level, and states are counted down to −12 eV, or −17 for Eu 5d, Sn 5s, Sn 5p and P 3p. A shell may have gaps between its marks, so its centre is a mean and needn't be a level. Weight in a distant band can pull a mark far out, and the centre too.", "Densities of states are of both spins, and are converged to about 5%, except beside narrow peaks and in dips. Those at the Fermi level are averaged over about 0.1 eV, so beside a steep edge they take in its tail.", "The rest of the states lies in shells that aren't named, such as most elements' outer s, or in no orbital, as between the atoms. Most metals' empty p shells aren't projected on, so their neighbours' counts and shares take in part of that weight.", "The d shell of Eu is wide enough to take in part of the neighbours' states, so its weight in the filled states and at the Fermi level can be too high.", "These states are calculated without spin–orbit coupling, which would split Eu 4f and Sn 5p.", "The remaining notes are on the crystal's structure and ground state.", "r²SCAN puts Eu's filled 4f levels too high, which narrows the gap of a compound of divalent Eu or closes it, and its volume can be 5% too small. It also binds trivalent Eu too weakly, by about 0.6 eV for each Eu atom beyond its usual error, in our test against measurement."], "caution": "The crystal's structure or ground state is in some doubt; see the notes after the results.", "values": {"filled_shells": {"Eu 5d": {"electrons_per_atom": 1.6, "centre_eV": null, "lower_mark_eV": null, "upper_mark_eV": -1.0}, "Eu 4f": {"electrons_per_atom": 6.8, "centre_eV": -0.37, "lower_mark_eV": -0.6, "upper_mark_eV": -0.2}, "Sn 5s": {"electrons_per_atom": 1.4, "centre_eV": -7.48, "lower_mark_eV": -10.9, "upper_mark_eV": -2.7}, "Sn 5p": {"electrons_per_atom": 2.4, "centre_eV": null, "lower_mark_eV": null, "upper_mark_eV": -0.9}, "P 3p": {"electrons_per_atom": 3.8, "centre_eV": -2.55, "lower_mark_eV": -4.5, "upper_mark_eV": -1.3}}, "states_at_the_fermi_level_per_eV_per_atom": 0.58, "mean_states_per_eV_per_atom_in_ranges_from_the_fermi_level": {"−1.5 to 0 eV": 1.76, "−0.3 to 0 eV": 2.04, "0 to 0.3 eV": 0.36, "0 to 1.5 eV": 0.34}, "shares_at_the_fermi_level_percent": {"Eu 4f": 62, "Sn 5p": 14, "P 3p": 11, "Eu 5d": 9, "Sn 5s": 3, "the rest": 2}, "states_at_the_fermi_level_per_eV_per_atom_of_its_element": {"Eu 5d": 0.15, "Eu 4f": 1.08, "Sn 5s": 0.047, "Sn 5p": 0.25, "P 3p": 0.19}}, "structure": {"origin_choice": 2, "cell": {"a": 4.246, "c": 8.662}, "sites": [["Eu", "2c", 0.25, 0.25, 0.1695], ["Sn", "2c", 0.25, 0.25, 0.5481], ["P", "2c", 0.25, 0.25, 0.8352]], "relaxed_in": "r²SCAN+rVV10", "starting_structure": "a measured one from the Crystallography Open Database"}, "ground_state": {"method": "r²SCAN+rVV10", "program": "our DFT code", "energy_above_hull_meV_per_atom": 0, "magnetic_order": "ferromagnetic"}, "notes_on_the_results": {"notes": ["Part of Eu 5d lies far down, among the s bands, which pull its lower mark down to −10.2 eV, and can pull its centre too, which comes out at −3.70 eV, so neither is given as a value.", "Part of Sn 5p lies far down, among the s bands, which pull its lower mark down to −8.7 eV, and can pull its centre too, which comes out at −3.54 eV, so neither is given as a value.", "Within 1.5 eV of the Fermi level the density of states, per eV and atom and averaged over about 0.1 eV, is highest (7.39) at −0.35 eV. It stays above half of that from −0.53 to −0.23 eV. Within 1.5 eV of the Fermi level it is lowest (0.23) at +0.45 eV.", "The remaining notes are on the crystal's structure and ground state.", "Spin–orbit coupling takes the ground state's density of states at the Fermi level from 0.58 to 0.77 per eV per atom. So large a change may come from a sharp peak, and is then unreliable.", "r²SCAN+rVV10 can choose the wrong magnetic order in a metal."]}, "run_times": {"this_property": ["Our DFT code, r²SCAN+rVV10 single point with density of states (6 atoms, 324 k-points, 2,048-point k-mesh for the density of states, spin-polarised): 31 s on 16 vCPUs (AMD EPYC)."]}}